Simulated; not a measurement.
{"material": "amorphous Si₆₃Zn₃₇ oxide", "family": "optical oxide films and glasses", "design": {"base": "Si", "second": "Zn", "second_percent": 37, "third": null, "third_percent": 0, "fourth": null, "fourth_percent": 0}, "nominal_atomic_percent": {"O": 61.98, "Si": 23.95, "Zn": 14.07}, "method": "One cell of this glass, which learned potentials quenched from the melt and DFT then relaxed. One cell's values scatter about the glass's. Springs kept the hot anions from pairing. So fast a quench leaves more disorder than a real glass has, and the composition may really crystallise or unmix. VASP then calculated the cells in r²SCAN+rVV10 at one k-point, without spin. A cell counts as relaxed if no force is over 0.15 eV/Å. A learned potential proposes how the ions follow a strain or a field, and directions in which it slides are pinned. That can leave one cell's modulus a fifth too high. The moduli are Voigt's averages, an upper bound. Neighbours are counted within 1.32 times the cation's usual distance to its three nearest anions, and their means are over the cations. The mean bond length averages each kind of bond's median. The formation energy is from the elements' crystals and molecules, whose runs had their own cutoff and k-meshes, with no correction. The electrons' responses are plain r²SCAN's. The spectrum is of independent electrons on a finer mesh, with the empty bands raised by HSE06's shift. Tauc's line is fitted where α is 30,000 to 200,000 per cm, and no gap is given where it ends well below the cells' lowest transitions. The index is at 633 nm, from ε∞ in a finite field, with that spectrum's dispersion.", "check_against_measurements": {"summary": "Against measurements on dense films and bulk glasses of oxides and oxynitrides, this method's mean error, and its root-mean-square error in a change, were: density 1% low and 5% (45 cases); Young's modulus 18% low and 21% (29 cases); index 1% high and 3% (34 cases); dielectric constant κ 3% low and 37% (76 cases); Tauc gap 13% low and 23% (31 cases, and 1 with no value). Over amorphous materials of all sorts, they were 1% high and 2% for 50 bond lengths, and 1% high and 13% for 53 coordination numbers. No formation energy or thermal conductivity was compared.", "properties": {"density": {"bar": "met", "least_change_taken_as_resolved": "12%"}, "Young's modulus": {"bar": "missed, with an error in a change of 21% (23% among films), against a bar of 11% and 64% for predicting no change", "least_change_taken_as_resolved": "26%"}, "refractive index": {"bar": "missed, with an error in a change of 4.1% among films, against a bar of 3.5% and 19% for predicting no change", "least_change_taken_as_resolved": "7%"}, "dielectric constant κ": {"bar": "missed, with an error in a change of 37% (45% among films), against a bar of 15% and 90% for predicting no change", "least_change_taken_as_resolved": "57%"}, "Tauc gap": {"bar": "missed, with an error in a change of 23%, against a bar of 9% and 39% for predicting no change", "least_change_taken_as_resolved": "26%"}, "mean bond length": {"bar": "missed, with an error in a change of 2.7% among films, against a bar of 2% and 22% for predicting no change", "least_change_taken_as_resolved": "4%"}, "mean coordination number": {"bar": "missed, with an error in a change of 13% (15% among films), against a bar of 10% and 69% for predicting no change", "least_change_taken_as_resolved": "17%"}}}, "atoms_in_the_cell": {"O": 62, "Si": 24, "Zn": 14}, "density_g_per_cm3": 3.179, "youngs_modulus_gpa": 69.309, "mean_coordination": 4.026, "mean_bond_length_angstrom": 1.755, "formation_energy_ev_per_atom": -2.561, "bulk_modulus_gpa": 55.271, "shear_modulus_gpa": 26.843, "failures": [], "structure_from_the_learned_potential": {"cubic_cell_side_angstrom": 11.106, "positions_angstrom": {"O": [[9.706, 10.409, 9.815], [0.155, 8.361, 5.656], [3.177, 3.234, 4.319], [6.196, 10.969, 2.423], [9.353, 2.193, 8.12], [5.795, 3.695, 3.963], [5.157, 1.592, 5.096], [10.071, 1.439, 5.622], [7.022, 2.557, 0.928], [8.259, 2.202, 3.854], [0.283, 6.994, 10.215], [4.25, 8.085, 7.761], [6.096, 1.612, 9.67], [3.589, 10.565, 3.098], [1.474, 9.942, 7.225], [1.652, 7.211, 7.502], [9.761, 5.468, 8.851], [6.86, 6.354, 8.429], [3.238, 10.369, 9.043], [1.777, 2.738, 0.429], [4.258, 0.335, 0.591], [8.099, 8.618, 8.666], [2.604, 5.045, 10.54], [10.626, 1.175, 3.079], [6.913, 8.127, 0.739], [9.06, 6.251, 0.252], [4.719, 3.538, 11.005], [7.631, 8.02, 3.375], [3.224, 4.66, 6.485], [4.187, 5.672, 4.18], [6.778, 5.984, 4.847], [0.472, 3.727, 6.474], [3.882, 9.145, 5.323], [0.896, 0.553, 9.188], [0.057, 9.781, 2.371], [1.374, 7.715, 1.334], [6.556, 3.878, 7.175], [6.202, 5.723, 2.288], [9.331, 10.664, 7.278], [0.928, 9.536, 10.637], [10.95, 0.576, 0.583], [10.346, 5.783, 5.446], [10.546, 8.51, 8.106], [4.605, 4.998, 8.774], [2.007, 8.534, 3.671], [5.303, 10.381, 7.215], [10.653, 7.452, 3.384], [11.072, 4.538, 10.961], [2.725, 1.24, 7.365], [1.54, 5.196, 4.47], [10.542, 3.561, 4.068], [4.596, 8.173, 2.919], [7.55, 1.315, 6.59], [1.223, 3.486, 8.969], [6.901, 4.024, 9.718], [4.432, 1.845, 2.532], [6.287, 8.3, 5.859], [5.248, 9.149, 9.947], [8.768, 7.613, 5.642], [4.966, 6.303, 10.942], [2.81, 7.933, 10.068], [8.769, 10.864, 1.9]], "Si": [[3.847, 8.848, 9.215], [4.586, 2.563, 3.972], [10.356, 0.017, 1.993], [9.856, 2.096, 4.146], [3.546, 9.033, 3.716], [4.667, 0.216, 2.169], [9.136, 1.113, 6.895], [6.253, 2.893, 10.726], [0.063, 10.855, 10.341], [10.265, 7.321, 4.967], [2.04, 11.102, 8.188], [1.345, 7.998, 10.839], [9.362, 9.578, 8.47], [3.034, 4.766, 4.875], [0.744, 8.364, 2.692], [0.771, 8.463, 7.144], [4.987, 8.995, 6.501], [4.203, 5.037, 10.413], [7.312, 7.538, 4.864], [6.263, 4.869, 8.41], [10.249, 5.833, 10.407], [5.753, 5.349, 3.764], [0.192, 4.524, 5.115], [1.391, 3.897, 10.528]], "Zn": [[3.423, 2.083, 0.651], [6.97, 2.643, 5.346], [3.21, 6.225, 7.622], [6.785, 7.825, 9.946], [8.715, 6.852, 7.953], [5.344, 11.032, 10.085], [4.393, 0.723, 6.535], [5.184, 7.304, 1.409], [2.148, 3.155, 7.313], [10.518, 3.763, 8.171], [7.851, 6.624, 1.621], [7.586, 1.323, 2.223], [7.321, 2.344, 8.262], [7.405, 9.45, 2.055]]}}, "structure_relaxed_by_dft": {"cubic_cell_side_angstrom": 11.048, "positions_angstrom": {"O": [[9.623, 10.363, 9.787], [0.111, 8.395, 5.616], [3.14, 3.213, 4.277], [6.165, 10.912, 2.402], [9.29, 2.177, 8.084], [5.753, 3.662, 3.932], [5.124, 1.532, 5.024], [10.035, 1.457, 5.599], [6.977, 2.54, 0.919], [8.226, 2.2, 3.822], [0.264, 6.935, 10.136], [4.233, 8.05, 7.715], [6.033, 1.613, 9.596], [3.542, 10.476, 3.006], [1.521, 9.923, 7.147], [1.663, 7.186, 7.381], [9.684, 5.444, 8.723], [6.774, 6.322, 8.331], [3.226, 10.304, 9.03], [1.698, 2.726, 0.487], [4.241, 0.326, 0.527], [8.065, 8.55, 8.596], [2.538, 5.029, 10.554], [10.636, 1.191, 3.087], [6.892, 8.096, 0.754], [8.927, 6.257, 0.144], [4.65, 3.509, 10.954], [7.664, 7.958, 3.372], [3.237, 4.638, 6.438], [4.163, 5.649, 4.124], [6.729, 5.947, 4.845], [0.506, 3.7, 6.435], [3.892, 9.219, 5.32], [0.881, 0.545, 9.142], [0.134, 9.729, 2.417], [1.37, 7.635, 1.332], [6.457, 3.828, 7.121], [6.205, 5.681, 2.269], [9.304, 10.596, 7.232], [0.911, 9.467, 10.593], [10.913, 0.569, 0.604], [10.304, 5.776, 5.481], [10.556, 8.507, 8.101], [4.524, 4.977, 8.745], [2.054, 8.406, 3.685], [5.32, 10.351, 7.274], [10.606, 7.384, 3.377], [10.928, 4.503, 10.883], [2.761, 1.264, 7.377], [1.532, 5.206, 4.436], [10.466, 3.593, 4.044], [4.67, 8.131, 2.99], [7.504, 1.281, 6.533], [1.223, 3.469, 8.943], [6.823, 4.024, 9.668], [4.381, 1.825, 2.481], [6.257, 8.286, 5.83], [5.233, 9.058, 9.92], [8.704, 7.553, 5.673], [4.912, 6.276, 10.915], [2.777, 7.85, 9.998], [8.771, 10.791, 1.963]], "Si": [[3.833, 8.774, 9.187], [4.543, 2.528, 3.926], [10.36, 0.012, 2.028], [9.822, 2.108, 4.124], [3.564, 8.993, 3.722], [4.637, 0.204, 2.108], [9.092, 1.098, 6.855], [6.188, 2.88, 10.671], [0.051, 10.791, 10.3], [10.202, 7.3, 4.96], [2.05, 0.011, 8.158], [1.322, 7.926, 10.78], [9.325, 9.519, 8.432], [3.019, 4.748, 4.831], [0.779, 8.285, 2.707], [0.788, 8.459, 7.084], [4.983, 8.991, 6.505], [4.134, 5.017, 10.39], [7.266, 7.499, 4.851], [6.179, 4.837, 8.353], [10.141, 5.804, 10.285], [5.727, 5.313, 3.735], [0.201, 4.524, 5.098], [1.331, 3.878, 10.51]], "Zn": [[3.34, 2.033, 0.619], [6.932, 2.628, 5.307], [3.212, 6.203, 7.577], [6.8, 7.75, 9.907], [8.616, 6.795, 7.786], [5.288, 10.958, 9.915], [4.408, 0.728, 6.518], [5.17, 7.3, 1.418], [2.178, 3.16, 7.306], [10.469, 3.732, 8.114], [7.835, 6.583, 1.616], [7.569, 1.31, 2.194], [7.262, 2.31, 8.209], [7.388, 9.405, 2.063]]}}, "run_times": ["melt and quench on the learned potential PET-MAD-S 1.6 (with VASP's single points, to correct its pressure), 6 runs (100 atoms): 8,144 to 8,860 s each on 4 vCPUs (AMD EPYC).", "r²SCAN+rVV10 relaxation in VASP, 6 runs (100 atoms): 645 to 2,121 s each on 16 vCPUs (AMD EPYC, Intel Xeon).", "r²SCAN response to a field in VASP, 4 runs (100 atoms): 1,252 to 1,984 s each on 16 vCPUs (AMD EPYC).", "r²SCAN+rVV10 force constants in VASP, 4 runs (100 atoms): 1,203 to 1,679 s each on 16 vCPUs (AMD EPYC).", "r²SCAN+rVV10 elastic constants in VASP, 6 runs (100 atoms): 1,533 to 2,630 s each on 16 vCPUs (AMD EPYC, Intel Xeon).", "HSE06 levels in VASP, 4 runs (100 atoms): 194 to 347 s each on 16 vCPUs (AMD EPYC, Intel Xeon).", "r²SCAN optical spectrum in VASP, 4 runs (100 atoms): 463 to 755 s each on 16 vCPUs (AMD EPYC, Intel Xeon).", "r²SCAN response to a field in VASP (again, by damped steps, as the Born charges had missed their sum rule), 2 runs (100 atoms): 2,606 to 3,045 s each on 16 vCPUs (AMD EPYC)."]}